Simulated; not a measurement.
{"formula": "CuMnTeO6", "space_group": "P4_2nm", "property": "magnetic moments under pressure", "method": {"name": "r²SCAN+U (U = 1.7 eV on Mn), from cells of slightly less and more volume with the shape and atoms relaxed, at 0 K", "program": "dft", "known_error": "In our tests of r²SCAN on three strongly magnetic metals, the net moment's fall with pressure was within 12% of the measured one in two of them, but three times too small in YFe₂, and in 29 crystals whose d ln m/d ln V was 1 or more, another meta-GGA found no magnetic order in half, and typically differed by a factor of two in the rest."}, "notes": ["The values leave out spin–orbit coupling.", "The remaining notes are on the crystal's structure and ground state.", "r²SCAN+U can choose the wrong magnetic order, or give one to a crystal that really has none."], "caution": "The crystal's structure or ground state is in some doubt; see the notes after the results.", "structure": {"cell": {"a": 4.563, "c": 8.983}, "sites": [["Cu", "2a", 0, 0, 0], ["Mn", "2a", 0, 0, 0.3326], ["Te", "2a", 0, 0, 0.6677], ["O", "4c", 0.1889, 0.1889, 0.4995], ["O", "4c", 0.1977, 0.1977, 0.8291], ["O", "4c", 0.1979, 0.1979, 0.1709]], "relaxed_in": "r²SCAN+U (U = 1.7 eV on Mn)", "starting_structure": "a calculated one from the Alexandria database"}, "values": {"log_moment_slope_with_log_volume": 0.85, "hydrostatic_bulk_modulus_GPa": 188}, "ground_state": {"method": "r²SCAN+U", "program": "dft", "energy_above_hull_meV_per_atom": 0, "magnetic_order": "ferrimagnetic"}, "notes_on_the_results": {"notes": ["With 2% less and more volume (steps of 0.02 in ln V), and the shape and atoms relaxed, in the same magnetic order, the pressure changes by +3.97 and −3.56 GPa, which is a bulk modulus of 188 GPa. Each 1% of volume changes a by 0.42% and c by 0.17%.", "The integral of the spin density's size, which is 0.57 μB per atom, changes by −1.66% when squeezed and by +1.76% when stretched, so d ln m/d ln V is 0.85. The net moment doesn't change.", "The remaining notes are on the crystal's structure and ground state.", "The crystal comes out as a metal with its U, which suits insulators: a U favours moments, and an order of charges or orbitals that would open a gap can be missed."]}, "run_times": {"this_property": ["r²SCAN+U relaxation in a fixed cell, 5 runs (18 atoms, 486 k-points, spin-polarised): from 57 s (3 steps) to 86 s (4 steps) on 16 vCPUs (AMD EPYC), summing to 6.1 min."]}}